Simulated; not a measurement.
{"formula": "Ba3MgIr2O9", "space_group": "P6_3/mmc", "property": "magnetic moments under pressure", "method": {"name": "r²SCAN, from cells of slightly less and more volume with the shape and atoms relaxed, at 0 K", "program": "The DFT code (and the DFT code for the ground state's spin–orbit coupling)", "known_error": "In our tests of r²SCAN on three strongly magnetic metals, the net moment's fall with pressure was within 12% of the measured one in two of them, but three times too small in YFe₂, and in 29 crystals whose d ln m/d ln V was 1 or more, another meta-GGA found no magnetic order in half, and typically differed by a factor of two in the rest."}, "notes": ["The values leave out spin–orbit coupling.", "The remaining notes are on the crystal's structure and ground state.", "Without a U, r²SCAN can turn an insulating oxide or halide with moments into a metal.", "The magnetic orders were compared without spin–orbit coupling, which is strong on Ir, and can change which is lowest.", "r²SCAN can give a metal moments that are too large, or that the real one lacks, and can choose the wrong order."], "caution": "The crystal's structure or ground state is in some doubt; see the notes after the results.", "structure": {"cell": {"a": 5.759, "c": 14.18}, "sites": [["Ba", "2b", 0, 0, 0.25], ["Ba", "4f", "1/3", "2/3", 0.0849], ["Mg", "2a", 0, 0, 0], ["Ir", "4f", "1/3", "2/3", 0.6602], ["O", "6h", 0.5099, 0.0198, 0.25], ["O", "12k", 0.1728, 0.3456, 0.5832]], "relaxed_in": "r²SCAN", "starting_structure": "a calculated one from the Materials Project"}, "values": {"log_moment_slope_with_log_volume": null, "hydrostatic_bulk_modulus_GPa": 121}, "ground_state": {"method": "r²SCAN", "program": "The DFT code, and the DFT code for spin–orbit coupling, in r²SCAN's locally collinear form", "energy_above_hull_meV_per_atom": 6, "magnetic_order": "antiferromagnetic"}, "notes_on_the_results": {"notes": ["With 2% less and more volume (steps of 0.02 in ln V), and the shape and atoms relaxed, in the same magnetic order, the pressure changes by +2.53 and −2.29 GPa, which is a bulk modulus of 121 GPa. Each 1% of volume changes a by 0.35% and c by 0.29%.", "The remaining notes are on the crystal's structure and ground state.", "Spin–orbit coupling takes the ground state's density of states at the Fermi level from 0.18 to 0.33 per eV per atom. The states vary steeply with energy near the Fermi level, so their average can be far from the density at that level itself.", "By the formula's charges, its Ir has four 5d electrons, and in an octahedron spin–orbit coupling usually leaves such an ion with no moment (J = 0). So the real crystal may well have no moments on Ir, and no order of them. In our tests K₂OsBr₆ and Ba₂YIrO₆ kept their moments even with the coupling, though both are really non-magnetic (Warzanowski et al., doi:10.1103/PhysRevB.108.125120, 2023; and Hammerath et al., arXiv:1707.06027, 2017).", "With the coupling, single spins ended up to 88° from their starting order and axis, so its changes include that.", "With spin–orbit coupling, Ir's spin density can point many ways within each atom, and r²SCAN has no unique form for that. The run with it takes the locally collinear form, which follows the spin's direction at each point. The gap and Ir's spin can depend strongly on that choice, and on the code. The projected form, which is the DFT code's default and takes only the spin along one axis, tends to give narrower gaps, and the multicollinear form wider ones. None is known to be the most accurate."]}, "run_times": {"this_property": ["r²SCAN relaxation in a fixed cell, 6 runs (60 atoms, 120 k-points, spin-polarised): from 92 s (3 steps) to 3.2 min (4 steps) on 16 vCPUs (AMD EPYC), summing to 14 min."]}}